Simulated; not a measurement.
{"series": "Ions by the loss of X from PO2X, in the gas", "what_changes": "the ligand X", "about": "These values are gathered from the members' own records, and the series may have further members that aren't given here. A pair of members is compared in the methods that have both. The methods disagree on it if two put it in opposite orders, each by more than any stated margin, and it's otherwise too close to tell if one is within that margin. Signs are counted likewise. A percentage is null where the mean size is within the margin. Agreement between methods doesn't show that they're right.", "quantities": [{"quantity": "the threshold at 0 K of dissociative attachment, with the electron on what is lost, in eV", "methods_and_checks": ["A threshold is the least energy that an electron has to bring for the parts at rest, with no barrier or resonance calculated, and a negative one means that the step gives out energy. Single points in PySCF, in a triple-zeta basis with diffuse functions (quadruple zeta for CCSD(T)), on ωB97X-D3(BJ) structures, with a shared spin–orbit shift and, unless the value is vertical, zero-point energy. A member may never have been made. Each ion has the lowest form that any start reached. Other isomers weren't searched for, and may lie lower. Thresholds of attachment aren't checked against measurements."], "members": [{"member": "e⁻ + PO2H → PO2 + H⁻ (X = H)", "ωB97M-V": 2.66, "PBE0-D3(BJ)": 2.72, "r²SCAN-D4": 2.57, "B2GP-PLYP-D3(BJ)": 2.83, "CCSD(T)": 2.72}, {"member": "e⁻ + PO2F → PO2 + F⁻ (X = F)", "ωB97M-V": 1.82, "PBE0-D3(BJ)": 1.78, "r²SCAN-D4": 1.74, "B2GP-PLYP-D3(BJ)": 1.69, "CCSD(T)": 1.8}, {"member": "e⁻ + PO2Cl → PO2 + Cl⁻ (X = Cl)", "ωB97M-V": -0.09, "PBE0-D3(BJ)": -0.04, "r²SCAN-D4": -0.14, "B2GP-PLYP-D3(BJ)": -0.14, "CCSD(T)": -0.09}, {"member": "e⁻ + PO2Br → PO2 + Br⁻ (X = Br)", "ωB97M-V": -0.47, "PBE0-D3(BJ)": -0.4, "r²SCAN-D4": -0.49, "B2GP-PLYP-D3(BJ)": -0.49, "CCSD(T)": -0.48}, {"member": "e⁻ + PO2I → PO2 + I⁻ (X = I)", "ωB97M-V": -0.82, "PBE0-D3(BJ)": -0.72, "r²SCAN-D4": -0.83, "B2GP-PLYP-D3(BJ)": -0.77, "CCSD(T)": -0.8}, {"member": "e⁻ + PO2(OH) → PO2 + OH⁻ (X = OH, hydroxo)", "ωB97M-V": 2.84, "PBE0-D3(BJ)": 2.84, "r²SCAN-D4": 2.72, "B2GP-PLYP-D3(BJ)": 2.7, "CCSD(T)": 2.76}], "agreement": {"margin": 0.05, "all methods": {"on_each_member's_sign": {"agree": 5, "disagree": 0, "too_close_to_tell": 1}, "on_each_pair's_order": {"agree": 14, "disagree": 1}}, "PBE0-D3(BJ) against ωB97M-V": {"on_each_member's_sign": {"agree": 5, "disagree": 0, "too_close_to_tell": 1}, "on_each_pair's_order": {"agree": 15, "disagree": 0}, "mean_difference": 0.04, "mean_absolute_difference_as_percent_of_the_mean_size": 3.7, "mean_absolute_difference_in_changes_between_members_as_percent_of_their_mean_size": 3.1}, "r²SCAN-D4 against ωB97M-V": {"on_each_member's_sign": {"agree": 6, "disagree": 0}, "on_each_pair's_order": {"agree": 15, "disagree": 0}, "mean_difference": -0.0617, "mean_absolute_difference_as_percent_of_the_mean_size": 4.3, "mean_absolute_difference_in_changes_between_members_as_percent_of_their_mean_size": 2.7}, "B2GP-PLYP-D3(BJ) against ωB97M-V": {"on_each_member's_sign": {"agree": 6, "disagree": 0}, "on_each_pair's_order": {"agree": 14, "disagree": 1}, "mean_difference": -0.02, "mean_absolute_difference_as_percent_of_the_mean_size": 6.4, "mean_absolute_difference_in_changes_between_members_as_percent_of_their_mean_size": 7.2}, "CCSD(T) against ωB97M-V": {"on_each_member's_sign": {"agree": 6, "disagree": 0}, "on_each_pair's_order": {"agree": 14, "disagree": 0, "too_close_to_tell": 1}, "mean_difference": -0.005, "mean_absolute_difference_as_percent_of_the_mean_size": 2.2, "mean_absolute_difference_in_changes_between_members_as_percent_of_their_mean_size": 2.8}}}, {"quantity": "the threshold at 0 K of dissociative ionisation, in eV", "methods_and_checks": ["A threshold is the least energy that an electron has to bring for the parts at rest, with no barrier or resonance calculated, and a negative one means that the step gives out energy. Single points in PySCF, in a triple-zeta basis with diffuse functions (quadruple zeta for CCSD(T)), on ωB97X-D3(BJ) structures, with a shared spin–orbit shift and, unless the value is vertical, zero-point energy. A member may never have been made. Each ion has the lowest form that any start reached. Other isomers weren't searched for, and may lie lower. The check that follows covers only the members that are marked as within it. On 16 measured thresholds of dissociative ionisation (of halomethanes, three hydrides and three carbonyls), ωB97M-V is off by a mean of 0.25 eV (2.1%), which passes the limit of 3% that was set beforehand, as do its trends."], "members": [{"member": "e⁻ + PO2H → PO2⁺ + H + 2 e⁻ (X = H)", "ωB97M-V": 14.22, "PBE0-D3(BJ)": 14.23, "r²SCAN-D4": 14.13, "B2GP-PLYP-D3(BJ)": 14.07, "CCSD(T)": 14.14}, {"member": "e⁻ + PO2F → PO2⁺ + F + 2 e⁻ (X = F)", "ωB97M-V": 15.95, "PBE0-D3(BJ)": 15.93, "r²SCAN-D4": 15.91, "B2GP-PLYP-D3(BJ)": 15.77, "CCSD(T)": 15.84}, {"member": "e⁻ + PO2Cl → PO2⁺ + Cl + 2 e⁻ (X = Cl)", "ωB97M-V": 14.3, "PBE0-D3(BJ)": 14.4, "r²SCAN-D4": 14.31, "B2GP-PLYP-D3(BJ)": 14.1, "CCSD(T)": 14.12}, {"member": "e⁻ + PO2Br → PO2⁺ + Br + 2 e⁻ (X = Br)", "ωB97M-V": 13.57, "PBE0-D3(BJ)": 13.78, "r²SCAN-D4": 13.71, "B2GP-PLYP-D3(BJ)": 13.48, "CCSD(T)": 13.47}, {"member": "e⁻ + PO2I → PO2⁺ + I + 2 e⁻ (X = I)", "ωB97M-V": 12.91, "PBE0-D3(BJ)": 13.17, "r²SCAN-D4": 13.06, "B2GP-PLYP-D3(BJ)": 12.88, "CCSD(T)": 12.83}, {"member": "e⁻ + PO2(OH) → PO2⁺ + OH + 2 e⁻ (X = OH, hydroxo)", "ωB97M-V": 15.34, "PBE0-D3(BJ)": 15.34, "r²SCAN-D4": 15.21, "B2GP-PLYP-D3(BJ)": 15.17, "CCSD(T)": 15.23}], "agreement": {"margin": 0.05, "all methods": {"on_each_member's_sign": {"agree": 6, "disagree": 0}, "on_each_pair's_order": {"agree": 14, "disagree": 0, "too_close_to_tell": 1}}, "PBE0-D3(BJ) against ωB97M-V": {"on_each_member's_sign": {"agree": 6, "disagree": 0}, "on_each_pair's_order": {"agree": 15, "disagree": 0}, "mean_difference": 0.0933, "mean_absolute_difference_as_percent_of_the_mean_size": 0.7, "mean_absolute_difference_in_changes_between_members_as_percent_of_their_mean_size": 10.3}, "r²SCAN-D4 against ωB97M-V": {"on_each_member's_sign": {"agree": 6, "disagree": 0}, "on_each_pair's_order": {"agree": 15, "disagree": 0}, "mean_difference": 0.00667, "mean_absolute_difference_as_percent_of_the_mean_size": 0.6, "mean_absolute_difference_in_changes_between_members_as_percent_of_their_mean_size": 10.4}, "B2GP-PLYP-D3(BJ) against ωB97M-V": {"on_each_member's_sign": {"agree": 6, "disagree": 0}, "on_each_pair's_order": {"agree": 14, "disagree": 0, "too_close_to_tell": 1}, "mean_difference": -0.137, "mean_absolute_difference_as_percent_of_the_mean_size": 1.0, "mean_absolute_difference_in_changes_between_members_as_percent_of_their_mean_size": 5.5}, "CCSD(T) against ωB97M-V": {"on_each_member's_sign": {"agree": 6, "disagree": 0}, "on_each_pair's_order": {"agree": 14, "disagree": 0, "too_close_to_tell": 1}, "mean_difference": -0.11, "mean_absolute_difference_as_percent_of_the_mean_size": 0.8, "mean_absolute_difference_in_changes_between_members_as_percent_of_their_mean_size": 2.9}}}, {"quantity": "the threshold at 0 K of dissociative attachment, with the electron on what remains, in eV", "methods_and_checks": ["A threshold is the least energy that an electron has to bring for the parts at rest, with no barrier or resonance calculated, and a negative one means that the step gives out energy. Single points in PySCF, in a triple-zeta basis with diffuse functions (quadruple zeta for CCSD(T)), on ωB97X-D3(BJ) structures, with a shared spin–orbit shift and, unless the value is vertical, zero-point energy. A member may never have been made. Each ion has the lowest form that any start reached. Other isomers weren't searched for, and may lie lower. Thresholds of attachment aren't checked against measurements."], "members": [{"member": "e⁻ + PO2H → PO2⁻ + H (X = H)", "ωB97M-V": -0.01, "PBE0-D3(BJ)": 0.07, "r²SCAN-D4": 0.15, "B2GP-PLYP-D3(BJ)": 0.03, "CCSD(T)": 0.05}, {"member": "e⁻ + PO2F → PO2⁻ + F (X = F)", "ωB97M-V": 1.72, "PBE0-D3(BJ)": 1.77, "r²SCAN-D4": 1.92, "B2GP-PLYP-D3(BJ)": 1.74, "CCSD(T)": 1.75}, {"member": "e⁻ + PO2Cl → PO2⁻ + Cl (X = Cl)", "ωB97M-V": 0.07, "PBE0-D3(BJ)": 0.25, "r²SCAN-D4": 0.33, "B2GP-PLYP-D3(BJ)": 0.06, "CCSD(T)": 0.03}, {"member": "e⁻ + PO2Br → PO2⁻ + Br (X = Br)", "ωB97M-V": -0.66, "PBE0-D3(BJ)": -0.37, "r²SCAN-D4": -0.27, "B2GP-PLYP-D3(BJ)": -0.56, "CCSD(T)": -0.62}, {"member": "e⁻ + PO2I → PO2⁻ + I (X = I)", "ωB97M-V": -1.32, "PBE0-D3(BJ)": -0.99, "r²SCAN-D4": -0.92, "B2GP-PLYP-D3(BJ)": -1.16, "CCSD(T)": -1.26}, {"member": "e⁻ + PO2(OH) → PO2⁻ + OH (X = OH, hydroxo)", "ωB97M-V": 1.11, "PBE0-D3(BJ)": 1.19, "r²SCAN-D4": 1.23, "B2GP-PLYP-D3(BJ)": 1.13, "CCSD(T)": 1.14}], "agreement": {"margin": 0.05, "all methods": {"on_each_member's_sign": {"agree": 4, "disagree": 0, "too_close_to_tell": 2}, "on_each_pair's_order": {"agree": 14, "disagree": 0, "too_close_to_tell": 1}}, "PBE0-D3(BJ) against ωB97M-V": {"on_each_member's_sign": {"agree": 5, "disagree": 0, "too_close_to_tell": 1}, "on_each_pair's_order": {"agree": 15, "disagree": 0}, "mean_difference": 0.168, "mean_absolute_difference_as_percent_of_the_mean_size": 20.7, "mean_absolute_difference_in_changes_between_members_as_percent_of_their_mean_size": 10.3}, "r²SCAN-D4 against ωB97M-V": {"on_each_member's_sign": {"agree": 5, "disagree": 0, "too_close_to_tell": 1}, "on_each_pair's_order": {"agree": 15, "disagree": 0}, "mean_difference": 0.255, "mean_absolute_difference_as_percent_of_the_mean_size": 31.3, "mean_absolute_difference_in_changes_between_members_as_percent_of_their_mean_size": 10.4}, "B2GP-PLYP-D3(BJ) against ωB97M-V": {"on_each_member's_sign": {"agree": 5, "disagree": 0, "too_close_to_tell": 1}, "on_each_pair's_order": {"agree": 14, "disagree": 0, "too_close_to_tell": 1}, "mean_difference": 0.055, "mean_absolute_difference_as_percent_of_the_mean_size": 7.2, "mean_absolute_difference_in_changes_between_members_as_percent_of_their_mean_size": 5.4}, "CCSD(T) against ωB97M-V": {"on_each_member's_sign": {"agree": 4, "disagree": 0, "too_close_to_tell": 2}, "on_each_pair's_order": {"agree": 14, "disagree": 0, "too_close_to_tell": 1}, "mean_difference": 0.03, "mean_absolute_difference_as_percent_of_the_mean_size": 5.3, "mean_absolute_difference_in_changes_between_members_as_percent_of_their_mean_size": 2.9}}}]}